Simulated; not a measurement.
{"formula": "CuCrHfS4", "space_group": "P2", "property": "relaxed structure and formation energy", "method": {"name": "r²SCAN", "program": "dft", "known_error": "On compounds other than oxides and halides in our tests, it missed measured formation enthalpies by 0.06 eV per atom and volumes by 1.6% on average. Its competing phases and elements may have used any of our builds. Put on one zero, their energies agreed within 0.13 meV per atom in nine of ten, but about one magnetic run in fifty ended in another state."}, "notes": ["The values with spin–orbit coupling rest on a further run, with no atom moved and the spins started along c. All the others leave it out.", "The hull is built from a list of measured and predicted phases of these elements, in the same method. Most of those were relaxed by a learned potential and then loosely by DFT, which in a few left the potential's cell as it was.", "In our tests the cohesive energies of 22 transition metals missed by 0.4 eV per atom on average, and a compound carries its elements' errors in proportion.", "A label such as Cu1 counts that element's sites, in the structure's order.", "Its gap is called direct or indirect in the zone of the magnetic cell, which is twice as large as the crystal's primitive cell and folds its bands.", "r²SCAN can choose the wrong magnetic order, or give one to a crystal that really has none."], "caution": "Some of these results are doubtful; see the notes after them.", "structure": {"cell": {"a": 5.971, "b": 7.187, "c": 6.088, "beta": 97.26}, "sites": [["Cu", "1a", 0, 0, 0], ["Cu", "1a", 0, 0.4553, 0], ["Cr", "1c", 0.5, 0.3846, 0], ["Cr", "1d", 0.5, 0.1292, 0.5], ["Hf", "1c", 0.5, -0.104, 0], ["Hf", "1d", 0.5, 0.6221, 0.5], ["S", "2e", 0.2571, 0.6276, 0.8135], ["S", "2e", 0.2572, -0.11, 0.3111], ["S", "2e", 0.264, 0.1466, 0.8], ["S", "2e", 0.2699, 0.3726, 0.2981]], "relaxed_in": "r²SCAN", "before_relaxation": {"source": "a calculated one from the Materials Project", "space_group": "P2", "cell": {"a": 5.945, "b": 7.064, "c": 6.068, "beta": 92.41}, "sites": [["Cu", "1a", 0, 0, 0], ["Cu", "1a", 0, 0.4894, 0], ["Cr", "1c", 0.5, 0.497, 0], ["Cr", "1d", 0.5, 0.2437, 0.5], ["Hf", "1c", 0.5, 0.0093, 0], ["Hf", "1d", 0.5, 0.7334, 0.5], ["S", "2e", 0.2496, 0.7395, 0.8314], ["S", "2e", 0.2543, 0.0007, 0.3298], ["S", "2e", 0.2569, 0.2581, 0.8162], ["S", "2e", 0.2667, 0.4816, 0.3142]]}}, "values": {"formation_energy_eV_per_atom": -1.173, "energy_above_hull_meV_per_atom": 81, "cohesive_energy_eV_per_atom": 4.82, "band_gap_eV": 0.86, "gap_is_direct": false, "least_direct_gap_eV": 1.1, "density_g_per_cm3": 5.41, "volume_Å3_per_atom": 18.51, "magnetic_order": "antiferromagnetic", "kind_of_order_is_decided_in_this_method": true, "net_moment_μB_per_formula_unit": 0.0, "formation_energy_with_spin_orbit_eV_per_atom": -1.171, "band_gap_with_spin_orbit_eV": 0.85, "dimensions_of_bonding": 3, "is_polar": true, "nearest_neighbours_Å": {"Cu–S": 2.35, "Cr–S": 2.41, "Hf–S": 2.49}, "neighbours": {"Cu1": "4 S (2 at 2.36 and 2 at 2.42 Å) and 2 Hf at 3.08 Å [CuS₄, with angles of 98, 99, 127 and 142°]", "Cu2": "6 S (2 at 2.35, 2 at 2.37 and 2 at 3.06 Å) and 2 Cr at 3.03 Å", "Cr1 and Cr2": "6 S at 2.41 to 2.46 Å [CrS₆ octahedron, angles 86 to 93°]", "Hf1": "6 S (2 at 2.51, 2 at 2.53 and 2 at 2.59 Å) and 2 Cu at 3.08 Å [HfS₆ octahedron, angles 84 to 94°]", "Hf2": "6 S (2 at 2.49, 2 at 2.54 and 2 at 2.59 Å) [HfS₆ octahedron, angles 84 to 94°]", "S1 and S2": "1 Cu at 2.37 to 2.42 Å, 1 Cr at 2.44 to 2.45 Å and 2 Hf at 2.53 to 2.59 Å", "S3": "2 Cu at 2.36 and 3.06 Å, 2 Cr at 2.44 and 2.45 Å and 1 Hf at 2.51 Å", "S4": "1 Cu at 2.35 Å, 2 Cr at 2.41 and 2.46 Å and 1 Hf at 2.49 Å"}, "shortest_distances_of_other_pairs_Å": {"Cu–Cu": 3.27, "Cr–Hf": 3.47, "Cr–Cr": 3.55, "Hf–Hf": 3.62}, "lowest_mixture_of_other_formulas": [{"formula": "Cu2Cr3HfS8", "space_group": "Pmna", "share_of_atoms": 0.667, "formation_energy_eV_per_atom": -1.072, "structure_is_by_analogy": true}, {"formula": "HfS2", "space_group": "P-3m1", "share_of_atoms": 0.286, "formation_energy_eV_per_atom": -1.804, "structure_is_from": "the Materials Project"}, {"formula": "Cu", "share_of_atoms": 0.048}], "energy_above_that_mixture_meV_per_atom": 57}, "notes_on_the_results": {"notes": ["DFT reaches this structure both by itself and after a learned potential has taken the relaxation's first steps. No distortion of lower symmetry was looked for, except any that an order of spins or orbitals brings, so the crystal may be unstable against one.", "The crystal's relaxation moved far from the starting structure.", "Through its 4 S, Cu1 shares edges with 1 Cu and 2 Hf, and corners with 6 Cr and 2 Hf. Through its 6 S, Cu2 shares faces with 2 Cr, an edge with 1 Cu, and corners with 4 Cr and 8 Hf. Through its 6 S, Cr1 shares faces with 2 Cu, edges with 2 Cr and 4 Hf, and corners with 2 Cu. Through its 6 S, Cr2 shares edges with 2 Cr and 4 Hf, and corners with 8 Cu. Through its 6 S, Hf1 shares edges with 2 Cu, 4 Cr and 2 Hf, and corners with 4 Cu. Through its 6 S, Hf2 shares edges with 4 Cr and 2 Hf, and corners with 6 Cu.", "The formation energy is relative to fcc Cu, antiferromagnetic bcc Cr, hcp Hf and orthorhombic S₈.", "The crystal lies 81 meV per atom above another structure of this formula, one from the Materials Project in space group Imma. That structure has a formation energy of −1.254 eV per atom and 18.6 Å³ per atom, and is listed with 14 atoms in its primitive cell. On its own mesh of k-points, that structure's gap is 0.5 eV in r²SCAN (a full calculation may find another magnetic order, and a gap that differs by about 1 eV).", "Without a U, the gap in r²SCAN of a compound with moments on an open d shell can be several times too narrow."]}, "run_times": {"relaxation_and_ground_state": ["The learned potential PET-OMat, first guess at the structure, which DFT may not use (14 atoms): 7 s on 4 vCPUs (Intel Xeon).", "r²SCAN single point, 9 runs (14 atoms): from 11 s (72 k-points, light settings) to 17 s (72 k-points, spin-polarised, light settings) on 4 vCPUs (AMD EPYC), summing to 2.3 min.", "r²SCAN single point, 16 runs (spin-polarised): from 11 s to 67 s (both of those: 28 atoms, 36 k-points, light settings) on 16 vCPUs, summing to 7.4 min.", "r²SCAN relaxation, 2 runs (14 atoms, spin-polarised): 24 s (36 k-points, 8 steps) and 40 s (90 k-points, 6 steps) on 16 vCPUs (Intel Xeon).", "r²SCAN single point with band energies, 4 runs (28 atoms, spin-polarised): from 32 s (80 k-points, bands at 20 k-points) to 2.5 min (80 k-points, bands at 119 k-points) on 16 vCPUs, summing to 5.0 min.", "r²SCAN+SOC single point with band energies (28 atoms, 24 k-points, bands at 13 k-points): 46 s on 16 vCPUs (AMD EPYC).", "Together these used 4.0 vCPU-hours."]}}